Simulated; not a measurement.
{"material": "amorphous SiO₂/largely crystalline HfO₂ with an oxide layer of 75% Dy and 25% Ti", "family": "dipole layers between amorphous silica and largely crystalline hafnia", "design": {"dopant": "Dy", "codopant": "Ti", "share": 25}, "added_cations_1e14_per_cm2": {"Dy": 5.44, "Ti": 1.81}, "method": "Learned potentials made this structure. NEP89 quenched the two films, and PET-MAD relaxed them, and then, with every mass set to 25 u, melted the middle of the stack at 5000 K, held it at 3200 K for 4.5 ps, cooled it to 1400 K in 9 ps and then to 100 K, and relaxed it. r²SCAN in our DFT code at 500 eV (PAW, Γ point, dipole correction) then relaxed it for up to 12 steps, towards 0.12 eV/Å. Atoms tagged 0 stayed where the potentials put them, and those tagged 2 moved as one body. The undoped stacks' and crystalline oxides' values were calculated beforehand in our DFT code, with the same PAW files. A threshold shift is the vacuum step of a blank, which is the same stack with a layer of HfO₂, less this stack's. The learned potential is poor for open 4f shells, so it melted Y in place of Dy, and only the DFT relaxation tells the two apart. There Dy is trivalent, with its 4f electrons held in the core, so their levels are left out of the gap.", "check_against_measurements": "This method missed its check: for six elements, differences between mean shifts were 0.32 V off, where 0.25 was allowed and predicting no change gives 0.44. That supports a large change's direction, and not its size. The other quantities are unchecked. Measured with Dy alone, in other stacks: about −0.25 V from a 1 nm cap, of which an unknown share reached the interface (Van Elshocht et al., Journal of Vacuum Science and Technology B 27, 209, 2009). Measured with Ti alone, in other stacks: about +0.25 V for 1 nm of its oxide (Maeng et al., Applied Physics Letters 96, 082905, 2010).", "limits": "There is no silicon channel, gate metal or fixed charge, and the layer was put at the interface by hand. The potentials have no explicit long-range electrostatics. PET-MAD's energies favour large dipoles more than r²SCAN's do, so it probably exaggerates differences between layers. The slab's free faces can set its gap. The melt's height is fixed by an assumed volume for each oxide, which the added thickness mostly repeats.", "note": "This is one small glass. Its step scatters from glass to glass by 0.6 to 1.2 V, depending on the layer, so only the mean of many is a prediction. A state's shares are as our DFT code divides it among the atoms, and another division would give other shares.", "caution": "Some of these results are doubtful; see the notes after them.", "zero_of_the_shifts": "The blank only adds HfO₂ to HfO₂, which should shift nothing, yet its vacuum step lies 0.26 ± 0.05 V from that of the stack with no layer, for an unknown cause. So the zero of these shifts is unsure by about that much, and those from the blank were mostly more negative than the measured ones. This layer's mean shift is negative from the blank and positive from the stack with no layer, so the calculation doesn't show which way it moves a threshold.", "threshold_shift_of_all_cells_V": {"mean": -0.188, "standard_error": 0.069, "cells": 127, "mean_from_the_stack_with_no_layer": 0.077}, "r2SCAN": {"vacuum_step_hafnia_less_silica_eV": -1.108, "slab_gap_eV": 3.423, "highest_filled_state_shares": {"Si": 0.02, "O": 0.95, "Hf": 0.0, "Ti": 0.01, "Dy": 0.02}, "lowest_empty_state_shares": {"Si": 0.01, "O": 0.2, "Hf": 0.02, "Ti": 0.77, "Dy": 0.01}, "threshold_shift_V": -0.733, "largest_force_left_eV_per_angstrom": 0.238, "dopants": {"Dy": {"effective_coordination_number": 4.95, "oxygen_bond_angstrom": 2.255, "share_of_its_oxygens_on_Si": 0.41, "share_of_its_oxygens_on_Hf": 0.45}, "Ti": {"effective_coordination_number": 4.27, "oxygen_bond_angstrom": 1.871, "share_of_its_oxygens_on_Si": 0.44, "share_of_its_oxygens_on_Hf": 0.33}}, "Si_O_Si_bridges": 42, "oxygens_on_one_Si": 12, "O_O_bonds": 0}, "structure_from_the_learned_potentials": {"cell_angstrom": [10.5, 10.5, 29.0], "elements": "Si O O O O Si Si O O O Si O Si O O Si Si O Si Si O O O O O O O Si O O Si O O O O O O O Si O Si Si O O Si O Si O O O O Si O O O O Si O O O Si O O Si O O Si O O Si Si Si O O O O Hf O O Hf Hf O O O O O Hf O O O O O Hf O O O Hf O O O O O O Hf O O Hf Hf Hf O O O O O Hf O O Hf Hf Hf O O Hf O O Hf O O O O Hf Hf O O Hf O Hf O Hf Hf O Hf Hf O O O Ti O O O Dy Dy O O O O Dy O Ti Dy O O Dy Dy O", "tags": "111110100100100011010101010011010011110010011010100100100001111001011011112111211211121112121122212211112122121221111112222221212122112222122222111111111111111111111", "positions_angstrom": [[8.107, 5.342, 13.937], [7.43, 9.266, 11.847], [10.315, 9.541, 15.323], [10.229, 9.584, 11.533], [8.862, 3.986, 14.306], [1.683, 9.349, 5.821], [9.055, 7.15, 9.368], [3.358, 4.165, 8.417], [4.925, 0.256, 5.579], [8.594, 8.685, 9.662], [9.61, 0.079, 6.006], [5.833, 0.377, 8.046], [5.104, 2.599, 10.821], [0.012, 7.313, 8.698], [5.95, 8.423, 5.249], [5.747, 9.278, 8.316], [8.137, 2.292, 9.897], [4.74, 4.138, 11.387], [7.364, 8.308, 6.094], [1.338, 1.873, 12.818], [2.105, 6.207, 7.665], [10.47, 4.606, 12.104], [8.967, 1.576, 5.828], [8.243, 0.026, 14.188], [4.511, 8.769, 7.37], [5.618, 8.943, 9.88], [7.072, 8.589, 7.677], [4.584, 9.181, 5.776], [8.437, 0.804, 10.542], [1.975, 0.413, 12.331], [1.116, 0.447, 8.126], [2.122, 2.926, 13.721], [8.209, 4.13, 6.518], [3.106, 8.949, 5.098], [5.411, 8.092, 17.975], [1.022, 6.884, 12.045], [6.624, 2.787, 10.181], [3.477, 6.56, 12.742], [8.014, 2.541, 6.75], [8.266, 6.064, 8.418], [8.714, 9.744, 10.889], [0.682, 6.831, 7.293], [0.907, 7.991, 6.215], [1.042, 2.458, 11.309], [5.92, 8.565, 11.447], [1.533, 2.036, 8.111], [9.734, 0.448, 14.708], [8.243, 2.182, 8.322], [1.285, 4.711, 9.776], [2.145, 10.183, 7.133], [6.48, 2.259, 6.342], [1.332, 9.937, 11.194], [10.131, 0.107, 7.563], [10.202, 5.732, 6.637], [7.037, 4.982, 12.793], [7.892, 6.78, 5.924], [8.597, 5.654, 6.868], [3.987, 2.076, 7.151], [8.492, 9.428, 5.686], [9.163, 6.483, 10.821], [0.327, 3.782, 10.742], [3.161, 6.5, 10.128], [9.345, 3.332, 10.223], [5.31, 1.259, 6.783], [0.48, 10.253, 5.127], [3.896, 2.148, 9.755], [3.064, 2.584, 8.349], [1.291, 10.448, 9.652], [2.413, 8.712, 11.275], [2.675, 5.5, 8.984], [2.547, 7.115, 11.526], [10.104, 6.158, 12.072], [3.673, 7.992, 19.839], [7.177, 2.664, 19.969], [1.945, 9.339, 22.088], [8.792, 0.088, 18.289], [7.086, 9.401, 18.402], [3.596, 9.605, 16.105], [8.943, 9.339, 22.087], [3.625, 9.448, 18.023], [1.886, 7.061, 19.624], [3.695, 9.012, 23.901], [8.204, 8.398, 17.066], [2.044, 5.567, 18.277], [0.188, 0.604, 20.213], [1.94, 1.366, 21.887], [0.286, 4.495, 18.402], [8.848, 5.518, 18.252], [3.784, 5.44, 20.226], [5.444, 4.087, 22.087], [1.619, 3.094, 18.85], [8.945, 4.09, 22.09], [5.348, 6.858, 19.744], [5.424, 2.95, 18.15], [3.694, 1.32, 23.841], [0.193, 6.572, 23.851], [3.696, 10.451, 22.37], [0.33, 4.334, 16.395], [7.194, 6.57, 23.846], [1.945, 4.09, 22.085], [5.477, 0.162, 18.201], [7.163, 0.158, 20.235], [3.727, 0.16, 20.191], [5.428, 1.494, 19.726], [0.197, 3.761, 23.9], [7.225, 7.959, 19.814], [5.444, 7.866, 23.477], [0.193, 10.453, 22.371], [7.174, 4.147, 18.626], [7.193, 3.761, 23.902], [9.207, 2.999, 18.395], [0.193, 9.014, 23.9], [8.942, 1.367, 21.89], [3.602, 3.71, 16.584], [3.614, 4.112, 18.635], [10.44, 8.009, 19.45], [10.489, 1.313, 13.57], [8.836, 1.397, 19.749], [8.908, 6.789, 19.807], [8.943, 7.867, 23.477], [8.945, 6.618, 21.893], [3.695, 6.57, 23.849], [5.443, 2.615, 23.476], [5.442, 1.366, 21.89], [0.194, 1.32, 23.843], [2.077, 1.365, 19.783], [7.192, 9.012, 23.901], [1.967, 8.219, 17.967], [5.442, 6.614, 21.893], [0.168, 5.503, 20.228], [8.944, 2.615, 23.476], [1.943, 7.868, 23.48], [6.006, 8.529, 14.884], [7.138, 5.435, 20.253], [0.194, 5.205, 22.378], [5.445, 9.337, 22.084], [3.695, 5.204, 22.375], [7.195, 1.319, 23.847], [9.155, 3.305, 16.099], [7.194, 5.202, 22.375], [1.943, 6.618, 21.896], [1.944, 2.615, 23.472], [7.195, 10.453, 22.373], [3.694, 3.761, 23.9], [9.233, 6.504, 13.413], [5.868, 6.973, 11.659], [5.389, 3.248, 15.959], [7.192, 3.774, 16.544], [4.962, 4.545, 14.483], [5.46, 5.462, 18.199], [8.24, 8.344, 14.946], [2.678, 4.695, 14.932], [9.626, 1.442, 15.986], [2.002, 0.3, 18.117], [5.308, 1.604, 12.041], [3.755, 2.659, 20.011], [5.604, 6.701, 16.227], [4.954, 9.306, 12.505], [5.287, 5.382, 12.542], [3.799, 8.512, 14.333], [5.572, 1.735, 15.205], [7.502, 6.198, 15.156], [0.186, 9.514, 17.634], [6.15, 0.393, 13.543], [3.602, 6.691, 15.47]]}, "structure_after_r2SCAN": {"cell_angstrom": [10.5, 10.5, 29.0], "elements": "Si O O O O Si Si O O O Si O Si O O Si Si O Si Si O O O O O O O Si O O Si O O O O O O O Si O Si Si O O Si O Si O O O O Si O O O O Si O O O Si O O Si O O Si O O Si Si Si O O O O Hf O O Hf Hf O O O O O Hf O O O O O Hf O O O Hf O O O O O O Hf O O Hf Hf Hf O O O O O Hf O O Hf Hf Hf O O Hf O O Hf O O O O Hf Hf O O Hf O Hf O Hf Hf O Hf Hf O O O Ti O O O Dy Dy O O O O Dy O Ti Dy O O Dy Dy O", "tags": "111110100100100011010101010011010011110010011010100100100001111001011011112111211211121112121122212211112122121221111112222221212122112222122222111111111111111111111", "positions_angstrom": [[7.893, 5.706, 13.724], [7.464, 9.211, 11.875], [10.198, 9.94, 14.979], [10.21, 9.68, 11.57], [8.53, 4.289, 14.105], [1.683, 9.349, 5.821], [9.036, 7.167, 9.344], [3.358, 4.165, 8.417], [4.925, 0.256, 5.579], [8.649, 8.717, 9.661], [9.61, 0.079, 6.006], [5.833, 0.377, 8.046], [5.066, 2.784, 10.783], [0.012, 7.313, 8.698], [5.95, 8.423, 5.249], [5.747, 9.278, 8.316], [8.128, 2.305, 9.898], [4.711, 4.387, 11.047], [7.364, 8.308, 6.094], [1.388, 2.045, 12.697], [2.105, 6.207, 7.665], [10.514, 4.69, 12.071], [8.967, 1.576, 5.828], [8.105, 0.548, 14.01], [4.511, 8.769, 7.37], [5.664, 8.962, 9.879], [7.072, 8.589, 7.677], [4.584, 9.181, 5.776], [8.397, 0.81, 10.532], [1.959, 0.49, 12.363], [1.116, 0.447, 8.126], [2.143, 3.091, 13.614], [8.209, 4.13, 6.518], [3.106, 8.949, 5.098], [5.191, 8.824, 17.51], [0.781, 7.05, 11.584], [6.619, 2.791, 10.185], [3.056, 6.206, 12.505], [8.014, 2.541, 6.75], [8.266, 6.064, 8.418], [8.698, 9.766, 10.895], [0.682, 6.831, 7.293], [0.907, 7.991, 6.215], [1.205, 2.568, 11.158], [5.846, 8.837, 11.498], [1.533, 2.036, 8.111], [9.647, 0.87, 14.416], [8.243, 2.182, 8.322], [1.272, 4.792, 9.739], [2.145, 10.183, 7.133], [6.48, 2.259, 6.342], [1.304, 9.986, 11.226], [10.131, 0.107, 7.563], [10.202, 5.732, 6.637], [6.921, 5.372, 12.486], [7.892, 6.78, 5.924], [8.597, 5.654, 6.868], [3.987, 2.076, 7.151], [8.492, 9.428, 5.686], [8.962, 6.399, 10.747], [0.343, 3.842, 10.698], [3.111, 6.679, 9.982], [9.366, 3.321, 10.242], [5.31, 1.259, 6.783], [0.48, 10.253, 5.127], [3.908, 2.161, 9.744], [3.064, 2.584, 8.349], [1.326, 10.406, 9.659], [2.403, 8.755, 11.528], [2.675, 5.5, 8.984], [2.374, 7.102, 11.378], [9.992, 6.203, 11.943], [3.454, 8.798, 19.364], [6.951, 3.438, 19.575], [1.695, 10.162, 21.666], [8.464, 0.915, 17.838], [6.842, 10.15, 17.98], [3.476, 10.305, 15.557], [8.694, 10.162, 21.664], [3.393, 10.203, 17.499], [1.664, 7.862, 19.188], [3.445, 9.836, 23.478], [8.13, 9.061, 16.817], [1.797, 6.357, 17.837], [-0.055, 1.345, 19.753], [1.691, 2.19, 21.464], [0.063, 5.291, 17.976], [8.627, 6.264, 17.867], [3.527, 6.264, 19.799], [5.194, 4.91, 21.664], [1.381, 3.89, 18.476], [8.695, 4.914, 21.668], [5.118, 7.645, 19.308], [5.175, 3.714, 17.835], [3.444, 2.143, 23.419], [-0.057, 7.395, 23.429], [3.446, 11.275, 21.948], [0.059, 4.894, 15.992], [6.945, 7.394, 23.424], [1.696, 4.914, 21.663], [5.209, 0.899, 17.805], [6.9, 0.925, 19.815], [3.48, 0.956, 19.806], [5.172, 2.24, 19.336], [-0.053, 4.584, 23.478], [6.974, 8.756, 19.418], [5.194, 8.69, 23.054], [-0.057, 11.277, 21.949], [6.961, 4.928, 18.261], [6.943, 4.584, 23.48], [9.054, 3.728, 18.058], [-0.056, 9.838, 23.478], [8.692, 2.19, 21.468], [3.409, 4.447, 16.263], [3.342, 4.882, 18.273], [10.234, 8.82, 19.066], [10.396, 1.648, 13.229], [8.579, 2.152, 19.351], [8.682, 7.604, 19.371], [8.694, 8.69, 23.055], [8.696, 7.441, 21.47], [3.446, 7.394, 23.426], [5.194, 3.438, 23.054], [5.192, 2.189, 21.468], [-0.056, 2.144, 23.421], [1.838, 2.129, 19.354], [6.942, 9.835, 23.479], [1.734, 8.994, 17.505], [5.192, 7.437, 21.471], [-0.072, 6.314, 19.803], [8.694, 3.439, 23.054], [1.693, 8.691, 23.058], [5.957, 9.183, 14.664], [6.908, 6.251, 19.843], [-0.055, 6.029, 21.955], [5.195, 10.16, 21.662], [3.445, 6.028, 21.953], [6.945, 2.143, 23.425], [9.019, 3.671, 15.876], [6.945, 6.026, 21.952], [1.693, 7.441, 21.473], [1.694, 3.439, 23.05], [6.946, 11.277, 21.951], [3.444, 4.585, 23.478], [9.205, 6.688, 13.282], [5.381, 7.375, 11.958], [5.211, 3.839, 15.802], [7.052, 4.29, 16.278], [4.822, 4.974, 14.184], [5.26, 6.208, 17.789], [8.138, 8.787, 14.68], [2.478, 5.128, 14.465], [9.734, 1.852, 15.716], [1.834, 1.08, 17.664], [5.162, 2.065, 12.186], [3.5, 3.432, 19.629], [5.303, 7.38, 15.779], [4.933, 9.874, 12.302], [5.119, 5.554, 12.376], [3.426, 9.16, 13.816], [5.363, 2.258, 15.232], [7.239, 6.687, 14.827], [-0.076, 10.299, 17.27], [5.942, 0.822, 13.713], [3.371, 7.321, 14.902]]}, "notes_on_the_results": {"known_limit": "Where our DFT code holds a lanthanide's 4f shell in the core, it uses pslibrary's PAW files with an added f projector. That projector was set by agreement with VASP, so a repeat in VASP isn't wholly independent. "}, "run_times": ["melt and quench of 2 cells with the learned potential PET-MAD, 64 runs (165 atoms): 1,990 to 5,839 s each on 4 vCPUs (AMD EPYC, Intel Xeon).", "r²SCAN relaxation in our DFT code, 128 runs (165 atoms): 114 to 1,464 s each on 16 vCPUs (AMD EPYC, Intel Xeon).", "HSE06 single point in our DFT code, 4 runs (165 atoms): 517 to 882 s each on 16 vCPUs (AMD EPYC)."]}